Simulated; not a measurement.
{"formula": "K4InBr4Cl", "space_group": "I4/m", "property": "effective masses", "method": {"name": "r²SCAN+rVV10 without spin–orbit coupling or phonons, as the bare bands' conductivity masses, averaged over each edge's carriers at 300 K", "program": "The DFT code and BoltzTraP2 26.3.1", "known_error": "In our tests against HSE06 with spin–orbit coupling, r²SCAN's mean masses were 8% off for the electrons of 12 semiconductors and 13% off for the holes of nine, which were mostly too light."}, "notes": ["A carrier's mass is the harmonic mean over directions.", "The distance to the next band is the least at one k-point, among the states within 0.1 eV of the edge.", "Spin–orbit coupling on its heavy atoms can change the masses markedly.", "Values are capped at 50 mₑ. A heavier mass is only rough, and the interpolation's noise can make it far too light.", "Coordinates of k are in the reciprocal axes of the conventional cell.", "The remaining notes are on the crystal's structure and ground state.", "The gap of a halide in r²SCAN+rVV10 is typically 25 to 35% too narrow, by our tests."], "values": {"electron_mass_mₑ": 0.73, "electron_masses_by_direction_mₑ": {"in the ab plane": "over 50", "along c": 0.24}, "electron_density_of_states_mass_mₑ": 5.4, "effective_density_of_conduction_states_at_300_K_per_cm3": 3.1e+20, "conduction_bottom_at": "zone-boundary point k = (0.5, 0, 0.5)", "distance_to_the_next_conduction_band_eV": 0.47, "hole_mass_mₑ": 1.3, "hole_masses_by_direction_mₑ": {"in the ab plane": 9.5, "along c": 0.46}, "hole_density_of_states_mass_mₑ": 3.7, "effective_density_of_valence_states_at_300_K_per_cm3": 1.8e+20, "valence_top_at": "zone-boundary point k = (0.5, 0.5, 0.5)", "distance_to_the_next_valence_band_eV": 1.78}, "structure": {"cell": {"a": 10.257, "c": 6.495}, "sites": [["K", "8h", 0.2092, 0.4012, 0], ["In", "2a", 0, 0, 0], ["Br", "8h", 0.0976, 0.6972, 0], ["Cl", "2b", 0, 0, 0.5]], "relaxed_in": "r²SCAN+rVV10", "starting_structure": "a calculated one, made by putting other elements into a structure from the Materials Project or the Crystallography Open Database and relaxing it with the learned potential PET-OMat"}, "ground_state": {"method": "r²SCAN+rVV10", "program": "dft", "energy_above_hull_meV_per_atom": 24, "magnetic_order": "none"}, "notes_on_the_results": {"notes": ["Electrons, whose edge lies at the zone-boundary point k = (0.5, 0, 0.5): 79 mₑ in the ab plane and 0.24 along c, with a harmonic mean of 0.73. Their density-of-states mass, with all bands and valleys, is 5.35 mₑ. At the edge's own wavevector, the next band lies 0.63 eV higher. Among the states within 0.1 eV of the edge, that vertical distance falls to about 0.47 eV."]}, "run_times": {"this_property": ["r²SCAN+rVV10 single point with band energies (10 atoms, 32 k-points, bands at 28 k-points): 17 s on 4 vCPUs (Intel Xeon).", "r²SCAN+rVV10 single point with band energies, 5 runs (10 atoms, 32 k-points): from 9 s to 38 s (both of those: bands at 320 k-points) on 16 vCPUs, summing to 1.7 min.", "BoltzTraP2, band interpolation and Boltzmann transport (10 atoms, 2 bands, 658 irreducible k-points): 10 s on 4 vCPUs (AMD EPYC).", "Together these used 28 vCPU-minutes."]}}